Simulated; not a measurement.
{"formula": "Y3Al5O12", "space_group": "Ia-3d", "property": "the thermal expansion, the Grüneisen parameter, and the volume and bulk modulus when warm", "method": {"name": "quasi-harmonic phonons, starting from the crystal as relaxed in r²SCAN", "program": "The DFT code; the learned potential PET-OMAD; the learned potential PET-MAD; the learned potential PET-OMat", "settings": {"functional": "r2SCAN", "axes": false}, "run_in": "r²SCAN", "by_quantity": ["bulk modulus: r²SCAN, Reuss's bound at 300 K", "Grüneisen parameter, linear thermal expansion: r²SCAN, quasi-harmonic to first order, at 300 K", "heat capacity: r²SCAN, quasi-harmonic to first order, at constant pressure, with the electrons' part, if any, at 300 K", "mean linear thermal expansion: r²SCAN, quasi-harmonic to first order"], "in_general": "Phonons at a few wavevectors are calculated with the crystal pulled and pushed, after relaxing it in the chosen functional. Grüneisen's relation gives the expansion, at the volume of 0 K. Further anharmonicity and magnetic disorder are left out. For 50 simple crystals at 300 K, PBEsol and r²SCAN were typically 5–10% off measurement, and one time in ten a quarter off (Adachi, 2009; Corruccini and Gniewek, 1961; others). The DFT code gives the forces and stresses. Our own scripts take the compliance and the phonons by finite differences, and sum over the modes. Learned potentials, on structures that they relaxed, usually guide the choice of wavevectors and swelling.", "caveats": ["Learned potentials only chose its wavevectors and screened its stability.", "This first-order formula was chosen here over the full quasi-harmonic one because it matched measured expansions better, and this crystal may have been among those compared."]}, "caution": "Some of these results are doubtful; see the notes after them.", "values": {"mean_linear_thermal_expansion_at_300_K_by_r²SCAN_in_10⁻⁶/K": 6.5, "mean_linear_thermal_expansion_from_300_to_1000_K_by_r²SCAN_in_10⁻⁶/K": 8.1, "mean_Grüneisen_parameter_at_300_K_by_r²SCAN": 1.34, "thermal_pressure_coefficient_at_300_K_by_r²SCAN_in_MPa/K": 3.56, "Reuss_bulk_modulus_at_300_K_by_r²SCAN_in_GPa": "180.0 (and 187.2 at 0 K without vibrations)", "heat_capacity_at_constant_pressure_at_300_K_by_r²SCAN_in_J/(K·mol_of_atoms)": 17.6, "volume_at_300_K_with_vibrations_by_r²SCAN_in_Å³_per_atom": "10.95 (and 10.83 without them)", "mean_linear_thermal_expansion_at_300_K_in_the_full_quasi-harmonic_approximation_by_r²SCAN_in_10⁻⁶/K": 6.7, "share_of_the_positive_part_of_the_expansion_at_300_K_that_modes_with_a_negative_Grüneisen_parameter_cancel_by_r²SCAN_in_%": 0}, "structure": {"cell": {"a": 12.01}, "sites": [["Y", "24c", 0.125, 0, 0.25], ["Al", "16a", 0, 0, 0], ["Al", "24d", 0.375, 0, 0.25], ["O", "96h", 0.0307, 0.0504, 0.6489]], "relaxed_in": "r²SCAN", "starting_structure": "a measured one from the Crystallography Open Database"}, "notes_on_the_results": {"notes": ["Thermal expansion, quasi-harmonic to first order, in the DFT code with r²SCAN. The phonons are frozen waves at one special wavevector, in a supercell of 160 atoms, with the crystal pulled and pushed by up to 0.8%. The wavevectors were chosen by the learned potentials PET-OMAD and PET-MAD, which give 7.5 and 6.8 × 10⁻⁶/K for the mean coefficient, on structures that the potentials relaxed and DFT didn't. In our tests on smaller cells such a set typically missed a denser one's mean coefficient by 1%, and one time in ten by 4%.", "At 300 K the mean linear coefficient is 6.5 × 10⁻⁶/K. The mean coefficient is 2.2 at 100 K, 4.9 at 200 K, 7.4 at 400 K, 7.9 at 500 K, 8.4 at 700 K, 8.7 at 1000 K and 8.8 at 1300 K, and averages 8.1 from 300 to 1000 K. The modes and the stiffness are kept as at 0 K, so a real crystal's coefficient usually rises further when hot.", "At 300 K the coefficient is the mean Grüneisen parameter, 1.34, times the heat capacity, 2.66 J/(K cm³), over three times the bulk modulus, 182.0 GPa by Reuss's bound, all at the volume that zero-point motion gives at 0 K. The first two multiply to the thermal pressure coefficient, by which the pressure rises at fixed volume: 3.56 MPa/K. The full quasi-harmonic approximation, which lets the crystal soften as it swells and here, as a simplification, takes each frequency as a straight line in the strain, gives 6.7 × 10⁻⁶/K, and in insulators tends to overshoot.", "The lowest third of the modes, at 217 cm⁻¹ on average and with 41% of their kinetic energy on Y, have a Grüneisen parameter of 1.60, and add 3.4 × 10⁻⁶/K to the mean coefficient. For the middle third (405 cm⁻¹, 68% on O) those are 1.18 and 2.0, and for the highest (671 cm⁻¹, 75% on O) 1.08 and 1.1. In our test, a finer set of wavevectors typically moved such a parameter by under 0.1, but by up to 0.4, and a frequency by up to 6%. No mode at these wavevectors has a negative Grüneisen parameter.", "Zero-point motion changes the static crystal's volume by +0.78%, and warming to 300 K by a further +0.31%, which makes 10.95 Å³ per atom. That takes the bulk modulus from the static crystal's 187.2 GPa to 180.0. The heat capacity at 300 K is 17.5 J/(K·mol of atoms) at constant volume, and 17.6 at constant pressure.", "The calculated modes' frequencies follow, in cm⁻¹ at the volume of 0 K, with each one's Grüneisen parameter under an even pressure in brackets. At H: 2 × 114 (1.83), 6 × 114 (0.87), 4 × 116 (1.90), 6 × 146 (2.52), 4 × 151 (2.24), 4 × 182 (1.93), 6 × 185 (1.64), 2 × 207 (2.63), 6 × 213 (1.17), 6 × 224 (1.19), 2 × 247 (1.26), 4 × 263 (1.22), 6 × 270 (1.39), 2 × 271 (1.91), 6 × 284 (1.26), 6 × 288 (1.57), 6 × 303 (1.63), 6 × 322 (1.59), 2 × 325 (0.80), 4 × 330 (1.50), 6 × 352 (1.35), 6 × 367 (1.35), 2 × 376 (0.52), 4 × 384 (0.89), 6 × 394 (0.99), 6 × 403 (1.01), 6 × 414 (1.10), 4 × 416 (0.89), 2 × 423 (1.00), 6 × 430 (1.37), 6 × 438 (1.25), 4 × 453 (1.62), 2 × 461 (1.58), 6 × 470 (0.99), 6 × 493 (1.03), 6 × 534 (0.86), 4 × 544 (0.82), 6 × 546 (0.72), 2 × 560 (1.03), 6 × 564 (1.07), 6 × 602 (0.88), 4 × 678 (1.52), 4 × 697 (1.38), 6 × 702 (1.32), 6 × 714 (1.41), 6 × 736 (1.18), 6 × 753 (1.10), 2 × 763 (1.25), 6 × 793 (1.19), 2 × 811 (1.13), 6 × 844 (1.08).", "In DFT the crystal is stable at the wavevectors that were calculated, near the volume that zero-point motion gives it, and hasn't been tested elsewhere. It is stable throughout the zone in the learned potentials PET-OMAD, PET-MAD and PET-OMat, on structures that the potentials relaxed and DFT didn't. Left out are defects, melting and other changes of phase, and any anharmonicity beyond the modes' shift with strain."], "on_the_method": {"caveats": ["The wavevectors were chosen by the learned potentials PET-OMAD and PET-MAD, which give 7.5 and 6.8 × 10⁻⁶/K for the mean coefficient, on structures that the potentials relaxed and DFT didn't. In our tests on smaller cells such a set typically missed a denser one's mean coefficient by 1%, and one time in ten by 4%.", "For the middle third (405 cm⁻¹, 68% on O) those are 1.18 and 2.0, and for the highest (671 cm⁻¹, 75% on O) 1.08 and 1.1. In our test, a finer set of wavevectors typically moved such a parameter by under 0.1, but by up to 0.4, and a frequency by up to 6%."]}}, "run_times": {"this_calculation": ["The learned potential PET-OMAD, relaxation, and quasi-harmonic phonons in supercells (80-atom unit cell): 2.5 min on 16 vCPUs (AMD EPYC).", "The learned potential PET-MAD, relaxation, and quasi-harmonic phonons in supercells (80-atom unit cell): 3.8 min on 16 vCPUs (AMD EPYC).", "The learned potential PET-OMat, relaxation, and quasi-harmonic phonons in supercells (80-atom unit cell): 2.5 min on 16 vCPUs (AMD EPYC).", "r²SCAN single point, 24 runs: from 7 s (80 atoms, 3×3×3 k-mesh) to 62 s (160 atoms, 8 k-points) on 16 vCPUs (AMD EPYC), summing to 13 min.", "Together these used 5.8 vCPU-hours."]}}